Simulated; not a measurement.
{"formula": "K2Ni2Se5", "space_group": "C2/c", "property": "magnetic ground state among collinear orders", "method": {"name": "r²SCAN+rVV10", "program": "dft", "known_error": "On metals of V to Ni other than oxides and halides in our tests, it told rightly whether a magnet has a net moment or is an antiferromagnet in 82 of 96, made strong magnets' net moments 14% too large on average, and gave moments to 13 of 22 that have no magnetic order. Its competing phases and elements may have used any of our builds. Put on one zero, their energies agreed within 0.13 meV per atom in nine of ten, but about one magnetic run in fifty ended in another state."}, "notes": ["The moments are spins alone, and a site's is that within a sphere whose radius is about 0.4 of its atom's shortest bond.", "A label such as Se1 counts that element's sites, in the structure's order.", "Plain r²SCAN's moments in the antiferromagnetic metals that we tested were about right where the measured ones are large, but 1 to 2 μB too high where those are about 2 μB or less. Plain r²SCAN also gives moments, small or large, to many metals that have no magnetic order.", "Without a U, r²SCAN+rVV10 can turn an insulating sulfide or selenide with moments into a metal, as r²SCAN did GaV₄S₈ in our tests, though most such metals had no gap in HSE06 either."], "caution": "Some of these results are doubtful; see the notes after them.", "structure": {"cell": {"a": 10.44, "b": 8.004, "c": 11.022, "beta": 111.34}, "sites": [["K", "8f", 0.2383, 0.1808, 0.3214], ["Ni", "8f", 0.0942, 0.3375, 0.9469], ["Se", "4e", 0, 0.8263, 0.25], ["Se", "8f", -0.0013, 0.4016, 0.3905], ["Se", "8f", 0.1808, 0.0776, 0.0216]], "relaxed_in": "r²SCAN+rVV10", "starting_structure": "a calculated one from the Open Quantum Materials Database"}, "values": {"magnetic_order": "antiferromagnetic", "kind_of_order_is_decided_in_this_method": true, "net_moment_μB_per_formula_unit": 0.0, "site_moments_μB": {"Ni": [0.43, -0.43], "Se1": [0.05, -0.05], "Se3": [0.08, -0.08]}, "list_of_orders": [{"order": "the ground state's order (spins opposed in all of the Ni–Ni pairs at 3.34 Å, all at 3.68 Å and none at 4.07 Å)", "energy_meV_per_magnetic_atom": -8.1}, {"order": "spins opposed in all of the Ni–Ni pairs at 3.34 Å, all at 3.68 Å and all at 4.07 Å (0.3 μB on Ni)", "energy_meV_per_magnetic_atom": -6.0}, {"order": "spins opposed in none of the Ni–Ni pairs at 3.34 Å, all at 3.68 Å and none at 4.07 Å (0.3 μB on Ni)", "energy_meV_per_magnetic_atom": -4.1}, {"order": "spins opposed in none of the Ni–Ni pairs at 3.34 Å, all at 3.68 Å and all at 4.07 Å (0.3 μB on Ni)", "energy_meV_per_magnetic_atom": -2.0}, {"order": "parallel spins (0.2 μB on Ni)", "energy_meV_per_magnetic_atom": 0}]}, "ground_state": {"method": "r²SCAN+rVV10", "program": "dft", "energy_above_hull_meV_per_atom": 96}, "notes_on_the_results": {"notes": ["By their coarse meshes of k-points, the list's energies can be several meV off.", "Spins are opposed in all of the Ni–Ni pairs at 3.34 Å and in all at 3.70 Å. The spins form alternating (010) layers, 1.4 to 2.6 Å apart. DFT often gives a metal weak moments that the real one lacks, so this one's may not be real.", "This is the lowest state found from ten collinear starts. The list's distances and energies, per Ni, are from rougher runs with fewer k-points, on the structure relaxed from parallel spins. With the two compared states relaxed and with the full k-points, this state lies 11.8 meV per Ni below parallel spins. The list leaves out further states, from +0.7 up."]}}